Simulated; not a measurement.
{"formula": "BaPr2Sc2O7", "space_group": "P4_2/mnm", "property": "point defect", "of": {"defect": "Pr vacancy"}, "method": {"name": "r²SCAN supercell at one k-point, searched from several starting structures in PBEsol, corrected for its size, and set against HSE06's band edges", "program": "VASP 6.6.1, with our DFT code for the band edges and the permittivity, and pydefect 0.10.1 for the correction", "known_error": "This sort of defect wasn't checked systematically, but donors' levels deeper than 0.1 eV were 0.4 eV from measured ones on average, and anion vacancies' 0.6 eV, and localised holes were up to 0.8 eV too deep; formation energies were 0.5 eV off for Schottky and Frenkel pairs, nearly all in halides, and a like calculation of neutral oxygen vacancies was 0.8 eV off."}, "notes": ["Aligned by the mean electrostatic potential, HSE06's valence-band top lies 0.71 eV below r²SCAN's, and its conduction-band bottom 0.33 eV above r²SCAN's, whose gap is 4.13 eV with the supercell's settings. The 4f electrons of Pr are held in the core, so any band edge, level or trapping that they would bring is left out. Unless it is said below, a deep level stays put while those edges move, so its depth changes by that edge's shift.", "The competing phases have Pr only as trivalent, so a real phase with another valence could raise the defect's least cost.", "At a charge of −1 or above, the vacancy's holes can bond the anions around it in many ways. So further starting structures brought those anions together, or moved one towards the empty site. The most promising new structures, if any, were also relaxed in r²SCAN, and count where it finds them clearly lower. A still lower one isn't ruled out. A real Pr ion may take a hole itself, and turn tetravalent, so a state or level that has holes on other atoms may not be real.", "The remaining notes are on the crystal's structure and ground state.", "Pr is calculated as trivalent, with its 4f electrons held in the core, so their moment and levels are left out. Its PAW file is pslibrary's, regenerated with an added f projector that was set by agreement with VASP.", "Pr's filled 4f level can really lie above the anions' bands, and narrow the gap greatly.", "The gap in r²SCAN is usually too narrow, unless a real 4f level lies inside it."], "caution": "Some of these results are doubtful; see the notes after them.", "values": {"host_band_gap_eV": 5.18, "stable_charges": [2, 1, 0, -2, -3], "further_charges_may_be_stable": true, "transition_levels": [{"charges": "+2/+1", "above_valence_band_eV": null, "below_conduction_band_eV": null}, {"charges": "+1/0", "above_valence_band_eV": 0.9, "below_conduction_band_eV": 4.27}, {"charges": "0/-2", "above_valence_band_eV": 1.24, "below_conduction_band_eV": 3.94}, {"charges": "-2/-3", "above_valence_band_eV": 1.53, "below_conduction_band_eV": 3.65, "kind": "hole localised at the defect"}], "formation_energy_with_fermi_level_at_valence_band_top_eV": {"+3": 3.04, "+2": null, "+1": 3.55, "0": 4.46, "-1": 5.78, "-2": 6.93, "-3": 8.45}, "formation_energy_with_fermi_level_in_mid_gap_eV": 0.69, "growth_for_these_energies": {"favours_the_defect": "most", "chemical_potentials_from_elements_at_0_K_eV": {"Pr": -7.56}, "in_equilibrium_with": ["O₂ gas at 1000 K and 1 bar", "solid BaSc₂O₄ from the Materials Project"]}, "opposite_growth": {"chemical_potentials_from_elements_at_0_K_eV": {"Pr": 0.0}, "in_equilibrium_with": ["elemental Pr"], "adds_to_formation_energy_eV": 7.56}, "unpaired_electrons_outside_4f_shells": {"+2": 1, "+1": 0, "0": 1, "-2": 1, "-3": 0}, "capture_of_a_carrier": {"charge_before": -2, "captures": "electron", "zero_phonon_line_eV": 3.65, "relaxation_energy_eV": 1.21, "mean_phonon_energy_meV": 53, "huang_rhys_factor": 22.9, "classical_barrier_to_nonradiative_capture_eV": 1.24, "emission_peak_if_radiative_eV": 2.44, "emission_width_at_300_K_eV": 0.68}}, "structure": {"cell": {"a": 5.812, "c": 20.51}, "sites": [["Ba", "4f", 0.2408, 0.2408, 0], ["Pr", "8j", 0.2278, 0.2278, 0.1836], ["Sc", "8j", 0.2436, 0.2436, 0.3996], ["O", "4e", 0, 0, 0.0939], ["O", "4e", 0, 0, 0.3736], ["O", "4g", 0.283, 0.717, 0], ["O", "8h", 0, 0.5, 0.1116], ["O", "8j", 0.3087, 0.3087, 0.2918]], "relaxed_in": "r²SCAN", "starting_structure": "a calculated one from the Materials Project"}, "ground_state": {"method": "r²SCAN", "program": "our DFT code", "energy_above_hull_meV_per_atom": 0, "magnetic_order_without_4f_moments": "none"}, "notes_on_the_results": {"notes": ["Charges from +3 to −3 were calculated, in a supercell of 192 atoms whose images lie 11.6 Å apart. There, at one mean-value k-point, away from Γ, VASP relaxed 50 defect structures with PBEsol, and then, with r²SCAN, the best at each charge that the defect held. A relaxation stops, often at its first step in the second functional, once it is predicted to gain under 4 meV more in the first or 8 meV in the second, and that gain is counted. One that runs out of steps may have up to 50 meV left. The size correction (after Kumagai and Oba) uses a static permittivity of 21.", "The level (0/−2) takes more than one electron at once, but there the charge −1 lies 0.09 eV higher, so near that a negative U isn't shown. At the level (−2/−3) the hole is localised on a single O (one with 2 Pr and 1 Sc neighbours). Its energy is taken from the orbital that it empties, in the distorted cell with that orbital filled, since r²SCAN would spread it out, and moves with the valence-band top from r²SCAN to HSE06. It isn't clear whether one of its orbitals shifts with a band edge from r²SCAN to HSE06, which leaves its level (+2/+1) unsettled.", "At a charge of −3, its 7 nearest O (at first 2.32 to 2.62 Å away) move by up to 0.6 Å outwards. At a charge of 0, with one unpaired electron and 89% of the atoms' spin on two O, one O atom nearby moves 2.1 Å, and then has 1 O at 1.37 Å. At a charge of +1, one O atom nearby moves 2.2 Å, into the empty site, and then has 2 O at 1.49 Å. At a charge of +2, with one unpaired electron and 51% of the atoms' spin on four O, one O atom nearby moves 2.2 Å, into the empty site, and then has 2 O at 1.44 Å. At a charge of −2 the defect has the localised hole. 65% of its orbital is on one O, with 22% on another O nearby. The first O's bond to Sc, of 2.09 Å, lengthens by 0.10 Å, and its 2 bonds to Pr, of 2.36 Å, lengthen by 0.07 Å.", "At a charge of −1 it or the atoms near it can rearrange, but the best such structure that was found misses being stable by 0.09 eV where it comes nearest: one O atom nearby moves 3.0 Å, into the empty site, and then has 1 O at 1.50 Å.", "At a charge of −2 the defect can capture an electron from the conduction-band bottom, which frees 3.65 eV. The atoms then move, by 3.4 amu^½ Å in mass-weighted distance, and give 1.21 eV to phonons, so the emission peaks at 2.44 eV. Of that relaxation, 0.21 eV is the correction for the cell's size, mostly for the ions' polarisation beyond it. The motion and its forces are only those within the cell. By the forces that set off that motion, the phonons' mean energy is 53 meV, and so the Huang–Rhys factor is 23. That makes the band 0.59 eV wide at half its height in the cold, and 0.68 eV at 300 K. The two states' parabolas cross 1.2 eV up, which is the classical barrier to capture without light. Any error in HSE06's gap passes into these energies. Stiff modes rule the phonons' mean energy, so the Huang–Rhys factor is a lower bound. In our tests in GaN, this method's emission peaks were 0.15 to 0.9 eV too low.", "By this method a hole also traps itself in the perfect crystal, by 0.47 eV, so no more than the rest of its depth binds it to the defect.", "These numbers aren't settled, and are only for information. With the Fermi level at the valence-band top, the formation energy came out at 2.80 eV at a charge of +2. Counted from the valence-band top, the runs put the level (+2/+1) at 0.75 eV.", "O₂ is taken as no richer than at 1000 K and 1 bar, and all else is at 0 K. With the Fermi level less than 2.36 eV below the conduction-band bottom its energy is below zero, so it would form until it had pushed the Fermi level back.", "Only the nearest neighbours are listed, so longer bonds may be left out. HSE06 often makes so wide a gap too narrow, by a few tenths of an eV or, in the widest, by over 2 eV, so levels may lie further from one edge or both than is given, and one just inside the true gap may be missed. The edges' error also passes into the formation energies of charged states, and of those with a shallow or localised carrier."]}, "run_times": {"this_property": ["Our DFT code, r²SCAN single point (48 atoms, 16 k-points): 26 s on 4 vCPUs (AMD EPYC).", "Our DFT code, HSE06 single point with band energies (48 atoms, 16 k-points, bands at 1 k-point): 3.0 min on 32 vCPUs (Intel Xeon).", "Our DFT code, r²SCAN single point with band energies (48 atoms, 36 k-points, bands at 4 k-points): 16 s on 16 vCPUs (AMD EPYC).", "Our DFT code, r²SCAN DFPT Γ-point phonons, permittivity and Born charges with their ground state (48 atoms, 16 k-points, 16-point k-mesh for the field's response in a reduced basis): 40 min on 16 vCPUs (AMD EPYC).", "pydefect, finite-size charge corrections, 63 runs: 2 to 6 s each on 4 vCPUs, summing to 3.4 min.", "Its runs, timed or not, include those on the perfect crystal, and any on an element, but not those behind its hull of competing phases."]}}